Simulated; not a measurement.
{"material": "amorphous Si₇₂H₂₈ at 2.238 g/cm³", "family": "covalent amorphous films", "design": {"base": "Si", "second": "H", "second_percent": 28, "third": null, "third_percent": 0, "fourth": null, "fourth_percent": 0, "packing": 102}, "nominal_atomic_percent": {"H": 28.0, "Si": 72.0}, "method": "One cell of this glass, which learned potentials quenched from the melt and DFT then relaxed. One cell's values scatter about the glass's. Springs hindered gas molecules from forming while it was hot, and where there is Si they also hinder any O from bonding to C or H. The density is an input. So fast a quench leaves far more dangling bonds than a real film has, and the composition may really crystallise or unmix. VASP then calculated the cells in r²SCAN+rVV10 at one k-point, without spin. A cell counts as relaxed if no force is over 0.15 eV/Å. A learned potential proposes how the ions follow a strain or a field, and directions in which it slides are pinned. That can leave one cell's modulus a fifth too high. The moduli are Voigt's averages, an upper bound. Neighbours are counted within 0.4 Å of the sum of their covalent radii but not across four-membered rings, and their means are over the atoms other than hydrogen. The mean bond length averages each kind of bond's median, and leaves out bonds to hydrogen. The formation energy is from the elements' crystals and molecules, whose runs had their own cutoff and k-meshes, with no correction. The electrons' responses are plain r²SCAN's. The spectrum is of independent electrons on a finer mesh, with the empty bands raised by HSE06's shift. The index is at 633 nm, from ε∞ in a finite field, with that spectrum's dispersion. A defect's absorption can pull a cell's index below √ε∞.", "check_against_measurements": {"summary": "Against measurements on deposited films, at their measured densities, this method's mean error, and its root-mean-square error in a change, were: Young's modulus 15% high and 31% (9 cases, and 4 with no value); index 31% high and 76% (10 cases, and 7 with no value); dielectric constant κ 4% low and 23% (13 cases, and 1 with no value). Over amorphous materials of all sorts, they were 1% high and 2% for 50 bond lengths, and 1% high and 13% for 53 coordination numbers. The index did no better than predicting no change. No formation energy or thermal conductivity was compared.", "properties": {"Young's modulus": {"bar": "missed, with an error in a change of 31%, against a bar of 22% and 143% for predicting no change", "least_change_taken_as_resolved": "37%"}, "dielectric constant κ": {"bar": "missed, with an error in a change of 23%, against a bar of 15% and 40% for predicting no change", "least_change_taken_as_resolved": "27%"}, "mean bond length": {"bar": "missed, with an error in a change of 2.7% among films, against a bar of 2% and 22% for predicting no change", "least_change_taken_as_resolved": "4%"}, "mean coordination number": {"bar": "missed, with an error in a change of 13% (15% among films), against a bar of 10% and 69% for predicting no change", "least_change_taken_as_resolved": "17%"}}, "failed": {"refractive index": "an error in a change of 76%, against a bar of 3.5% and 18% for predicting no change"}}, "atoms_in_the_cell": {"H": 34, "Si": 87}, "density_g_per_cm3": 2.238, "youngs_modulus_gpa": 90.914, "mean_coordination": 4.023, "mean_bond_length_angstrom": 2.317, "formation_energy_ev_per_atom": 0.235, "pressure_gpa": 5.677, "bulk_modulus_gpa": 73.2, "shear_modulus_gpa": 35.156, "hse06_gap_between_levels_at_gamma_ev": 0.76, "failures": ["It gave no response to a field. Its ε∞ was very uneven or far too large, as a level in the gap can make it, and is left out."], "structure_from_the_learned_potential": {"cubic_cell_side_angstrom": 12.25, "positions_angstrom": {"H": [[1.802, 11.272, 0.681], [5.049, 10.516, 7.173], [3.682, 11.84, 11.572], [11.104, 7.936, 2.378], [3.922, 7.85, 4.756], [11.744, 11.629, 2.252], [4.762, 6.132, 5.778], [1.676, 11.133, 2.845], [3.322, 5.067, 10.343], [0.165, 9.448, 3.581], [7.082, 7.576, 5.382], [1.725, 7.537, 4.328], [0.179, 11.94, 11.74], [5.887, 8.646, 3.911], [2.522, 9.258, 3.99], [10.851, 9.613, 1.396], [5.669, 0.288, 7.711], [0.103, 10.306, 8.488], [8.1, 12.092, 11.796], [3.236, 9.448, 6.309], [3.215, 7.381, 3.038], [11.936, 9.457, 11.73], [10.465, 9.259, 4.509], [4.002, 10.127, 3.154], [2.326, 9.745, 8.361], [2.96, 10.185, 11.263], [0.803, 8.868, 1.56], [3.66, 12.218, 3.635], [4.353, 9.837, 9.187], [6.779, 9.884, 0.151], [5.024, 10.694, 11.306], [1.875, 11.426, 9.789], [11.255, 10.518, 10.266], [4.124, 10.733, 5.008]], "Si": [[9.831, 5.092, 9.64], [1.394, 10.186, 3.937], [11.935, 1.163, 9.142], [8.458, 3.054, 2.382], [7.398, 1.991, 5.741], [4.286, 7.652, 0.155], [10.632, 5.337, 0.749], [9.647, 10.505, 4.592], [0.932, 4.475, 8.377], [2.023, 3.89, 5.329], [2.613, 8.757, 11.254], [10.017, 8.742, 9.382], [9.524, 9.944, 0.842], [6.554, 8.585, 6.35], [8.511, 0.236, 9.006], [7.204, 4.995, 1.881], [10.847, 2.962, 10.243], [6.877, 7.365, 8.277], [7.884, 5.694, 5.024], [0.23, 6.318, 12.094], [0.114, 3.254, 6.586], [6.936, 2.539, 11.806], [3.24, 1.888, 10.601], [10.544, 4.405, 5.785], [5.514, 10.299, 9.985], [6.641, 1.759, 1.777], [11.587, 0.737, 2.85], [10.111, 1.717, 1.366], [5.624, 5.091, 5.17], [6.658, 12.152, 5.191], [5.111, 4.834, 2.893], [8.745, 2.032, 10.449], [9.434, 10.601, 8.05], [11.282, 11.918, 10.782], [11.485, 8.083, 6.52], [8.872, 1.913, 7.47], [11.638, 10.352, 7.186], [3.341, 1.41, 3.796], [6.581, 11.956, 2.831], [6.94, 8.596, 2.869], [0.748, 6.933, 5.255], [8.304, 10.432, 2.72], [3.43, 2.21, 5.923], [5.783, 9.174, 0.982], [4.61, 11.512, 6.174], [5.614, 6.533, 10.972], [3.667, 6.439, 1.99], [4.226, 8.37, 6.104], [3.477, 6.998, 7.797], [2.855, 1.936, 0.829], [5.469, 1.961, 10.12], [11.143, 0.078, 5.031], [0.909, 11.445, 5.802], [6.241, 0.048, 9.073], [6.982, 4.918, 11.886], [4.68, 10.849, 2.066], [8.191, 6.701, 2.99], [5.856, 3.694, 8.577], [8.923, 8.382, 11.388], [10.449, 6.631, 2.618], [1.981, 5.689, 6.735], [2.11, 8.433, 9.022], [12.107, 7.91, 8.77], [5.176, 5.882, 8.838], [1.795, 5.335, 1.328], [11.674, 5.436, 4.103], [11.062, 1.392, 6.965], [12.039, 5.868, 9.79], [3.14, 11.901, 0.686], [9.065, 6.874, 8.412], [11.461, 3.228, 0.196], [1.499, 3.605, 12.129], [6.848, 8.443, 10.311], [4.566, 2.665, 2.264], [2.417, 3.923, 10.026], [7.98, 10.433, 6.191], [1.963, 0.542, 9.213], [9.705, 6.504, 6.3], [9.515, 12.114, 0.01], [8.998, 5.987, 11.583], [0.647, 8.553, 0.123], [8.73, 3.507, 4.625], [8.183, 3.643, 8.82], [1.329, 1.876, 2.709], [2.65, 0.316, 6.975], [5.496, 3.133, 6.379], [1.072, 4.124, 3.188]]}}, "structure_relaxed_by_dft": {"cubic_cell_side_angstrom": 12.25, "positions_angstrom": {"H": [[1.795, 11.306, 0.651], [5.039, 10.499, 7.187], [3.69, 11.883, 11.489], [11.137, 7.922, 2.324], [3.931, 7.785, 4.74], [11.713, 11.6, 2.291], [4.793, 6.139, 5.838], [1.664, 11.155, 2.81], [3.204, 5.191, 10.351], [0.115, 9.483, 3.576], [7.154, 7.633, 5.336], [1.741, 7.537, 4.322], [0.153, 12.044, 11.793], [5.812, 8.565, 3.899], [2.493, 9.248, 3.977], [10.85, 9.649, 1.47], [5.664, 0.31, 7.681], [0.123, 10.35, 8.503], [8.052, 12.04, 11.773], [3.223, 9.417, 6.286], [3.125, 7.362, 3.024], [11.928, 9.482, 11.822], [10.422, 9.247, 4.46], [3.943, 10.144, 3.108], [2.413, 9.832, 8.373], [3.019, 10.179, 11.278], [0.893, 8.867, 1.616], [3.685, 12.221, 3.621], [4.38, 9.796, 9.18], [6.797, 9.804, 0.144], [5.077, 10.732, 11.311], [1.909, 11.453, 9.858], [11.331, 10.499, 10.311], [4.062, 10.752, 4.995]], "Si": [[9.933, 5.086, 9.644], [1.374, 10.196, 3.896], [11.9, 1.153, 9.142], [8.46, 3.066, 2.39], [7.377, 2.002, 5.685], [4.27, 7.631, 0.156], [10.655, 5.328, 0.752], [9.609, 10.49, 4.613], [0.918, 4.52, 8.361], [2.045, 3.9, 5.33], [2.608, 8.762, 11.246], [10.07, 8.751, 9.419], [9.522, 9.929, 0.883], [6.563, 8.552, 6.363], [8.517, 0.241, 8.968], [7.225, 5.009, 1.852], [10.807, 2.94, 10.251], [6.914, 7.316, 8.281], [7.897, 5.715, 5.021], [0.262, 6.344, 12.118], [0.128, 3.256, 6.596], [6.934, 2.519, 11.831], [3.258, 1.957, 10.56], [10.579, 4.417, 5.773], [5.537, 10.275, 9.987], [6.634, 1.761, 1.811], [11.545, 0.722, 2.871], [10.062, 1.678, 1.369], [5.643, 5.102, 5.205], [6.612, 12.151, 5.191], [5.139, 4.857, 2.911], [8.698, 2.04, 10.41], [9.455, 10.584, 8.064], [11.279, 11.911, 10.805], [11.492, 8.08, 6.486], [8.798, 1.951, 7.453], [11.656, 10.333, 7.189], [3.321, 1.399, 3.798], [6.546, 11.936, 2.822], [6.887, 8.566, 2.877], [0.777, 6.923, 5.255], [8.259, 10.407, 2.734], [3.421, 2.187, 5.928], [5.756, 9.164, 0.981], [4.574, 11.487, 6.184], [5.633, 6.539, 10.989], [3.658, 6.428, 1.998], [4.229, 8.343, 6.08], [3.516, 7.012, 7.816], [2.873, 1.963, 0.841], [5.501, 1.912, 10.122], [11.103, 0.089, 5.056], [0.893, 11.435, 5.781], [6.252, 0.014, 9.031], [7.004, 4.903, 11.857], [4.646, 10.858, 2.024], [8.204, 6.715, 2.978], [5.808, 3.649, 8.577], [8.958, 8.363, 11.416], [10.472, 6.633, 2.619], [2.026, 5.702, 6.742], [2.145, 8.498, 8.987], [12.152, 7.937, 8.754], [5.194, 5.857, 8.857], [1.821, 5.27, 1.286], [11.712, 5.421, 4.081], [10.995, 1.43, 6.974], [12.101, 5.935, 9.809], [3.141, 11.929, 0.611], [9.128, 6.863, 8.43], [11.421, 3.19, 0.226], [1.459, 3.517, 12.092], [6.886, 8.424, 10.301], [4.563, 2.68, 2.301], [2.391, 3.976, 10.016], [7.952, 10.43, 6.23], [1.935, 0.554, 9.23], [9.727, 6.496, 6.313], [9.47, 12.077, 12.247], [9.032, 5.971, 11.56], [0.668, 8.576, 0.176], [8.753, 3.527, 4.625], [8.141, 3.693, 8.83], [1.303, 1.845, 2.708], [2.62, 0.311, 6.992], [5.483, 3.109, 6.368], [1.109, 4.104, 3.175]]}}, "run_times": ["melt and quenches on learned NEPs in LAMMPS, and an anneal on PET-MAD-S 1.6, 6 runs (121 to 122 atoms): 10,689 to 10,992 s each on 4 vCPUs (AMD EPYC).", "r²SCAN+rVV10 relaxation in VASP, 6 runs (121 to 122 atoms): 195 to 485 s each on 16 vCPUs (AMD EPYC).", "r²SCAN response to a field in VASP, 4 runs (121 to 122 atoms): 528 to 1,389 s each on 16 vCPUs (AMD EPYC, Intel Xeon).", "r²SCAN+rVV10 force constants in VASP, 4 runs (121 to 122 atoms): 376 to 593 s each on 16 vCPUs (AMD EPYC, Intel Xeon).", "r²SCAN+rVV10 elastic constants in VASP, 6 runs (121 to 122 atoms): 534 to 770 s each on 16 vCPUs (AMD EPYC, Intel Xeon).", "HSE06 levels in VASP, 4 runs (121 to 122 atoms): 48 to 82 s each on 16 vCPUs (AMD EPYC, Intel Xeon).", "r²SCAN optical spectrum in VASP, 4 runs (121 to 122 atoms): 264 to 502 s each on 16 vCPUs (AMD EPYC)."]}